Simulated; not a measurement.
{"formula": "HgB2F6", "space_group": "C2/c", "property": "electric field gradients and quadrupole couplings", "method": {"name": "r²SCAN+rVV10", "program": "dft", "known_error": "These runs use's own PAW data, which differ from the ground state's."}, "notes": ["The gradients are for atoms at rest. Vzz is the tensor's principal value of largest size. A coupling is the size of eQVzz/h, for the isotope's tabulated quadrupole moment Q (Stone, IAEA, INDC(NDS)-0833, 2021). A site's number counts its element's sites in the structure's order.", "Spin–orbit coupling is left out, which can move the gradients at and beside Hg. In our tests it moved some heavy elements' by next to nothing, and Bi's in Bi₂Se₃ by over half.", "We haven't compared a gradient at Hg with measurement, so the known error doesn't cover it.", "The remaining notes are on the crystal's structure and ground state.", "The gap of a halide in r²SCAN+rVV10 is typically 25 to 35% too narrow, by our tests."], "caution": "The crystal's structure or ground state is in some doubt; see the notes after the results.", "values": {"sites": {"Hg": {"Vzz_1e21_V_per_m2": 6.39, "asymmetry": 0.03, "Vzz_axis": "at 88° to its shortest bond (to Hg)", "isotope": "201Hg", "quadrupole_coupling_size_MHz": 59.8, "highest_NQR_line_MHz": 29.9}, "B": {"Vzz_1e21_V_per_m2": 2.68, "asymmetry": 0.07, "isotope": "11B", "quadrupole_coupling_size_MHz": 2.63, "highest_NQR_line_MHz": 1.31}, "F1": {"Vzz_1e21_V_per_m2": 13.4, "asymmetry": 0.63}, "F2": {"Vzz_1e21_V_per_m2": 13.6, "asymmetry": 0.49}, "F3": {"Vzz_1e21_V_per_m2": 13.4, "asymmetry": 0.63}}}, "structure": {"cell": {"a": 12.439, "b": 11.151, "c": 4.599, "beta": 106.97}, "sites": [["Hg", "4e", 0, 0.1026, 0.25], ["B", "8f", 0.1649, 0.3891, 0.0043], ["F", "8f", 0.1193, 0.3175, 0.7762], ["F", "8f", 0.1052, 0.4295, 0.1789], ["F", "8f", 0.2281, 0.0833, 0.9289]], "relaxed_in": "r²SCAN+rVV10", "starting_structure": "a calculated one from the Alexandria database"}, "ground_state": {"method": "r²SCAN+rVV10", "program": "dft", "energy_above_hull_meV_per_atom": 72, "magnetic_order": "none"}, "notes_on_the_results": {"notes": ["The remaining notes are on the crystal's structure and ground state.", "The crystal's relaxation moved far from the starting structure."]}, "run_times": {"this_property": ["r²SCAN+rVV10 single point with electric field gradients (18 atoms, 144 k-points): 69 s on 4 vCPUs (Intel Xeon)."]}}